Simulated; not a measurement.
{"formula": "Ba3SnO", "space_group": "Pm-3m", "property": "core-level shift in X-ray photoemission", "of": {"line": "Sn 3d", "reference": "white tin, in space group 141"}, "method": {"name": "r²SCAN without spin–orbit coupling, with a core electron lifted to the Fermi level on one atom in a supercell of 40 atoms, and the valence electrons relaxed (ΔSCF). Our own script subtracts the reference crystal's result", "program": "VASP 6.6.1", "known_error": "In our tests on 43 lines of metals it missed the measured shifts by 0.3 eV on average, and Pd's and Pt's in intermetallics were about 0.6 too high."}, "notes": ["A positive shift is a higher binding energy than the reference's. The initial-state part is from the level's depth in the ground state, and the screening part is positive where the hole is screened less well than in the reference. Satellites, vibrations and surfaces are left out.", "The level's depth is from the crystal's own cell, and the screening part from two runs of the supercell with the same settings, with the hole and without. There the hole's atom is a species of its own, and the others may have softer PAW files.", "The reference was calculated at its measured structure."], "caution": "The crystal's structure or ground state is in some doubt; see the notes after the results.", "values": {"binding_energy_from_the_fermi_level_eV": 484.0, "binding_energy_shift_eV": -0.9, "initial_state_part_eV": -1.23, "screening_part_eV": 0.32, "counted_from": "the Fermi level", "reference_counted_from": "the Fermi level"}, "structure": {"cell": {"a": 5.436}, "sites": [["Ba", "3c", 0, 0.5, 0.5], ["Sn", "1a", 0, 0, 0], ["O", "1b", 0.5, 0.5, 0.5]], "relaxed_in": "r²SCAN+rVV10", "starting_structure": "a measured one from the Crystallography Open Database"}, "ground_state": {"method": "r²SCAN+rVV10", "program": "our DFT code", "energy_above_hull_meV_per_atom": 0, "magnetic_order": "none"}, "notes_on_the_results": {"notes": ["The remaining notes are on the crystal's structure and ground state.", "The ground state's bands, in r²SCAN+rVV10, touch or overlap only slightly, and that functional can close a real gap."]}, "run_times": {"this_property": ["VASP, r²SCAN ground state with its core levels, 2 runs: 30 s (5 atoms, 9×9×9 k-mesh) and 51 s (2 atoms, 4,320 k-points) on 16 vCPUs.", "VASP, r²SCAN ΔSCF core-level binding energy from a ground state and a core-hole run, 2 runs (3×3×3 k-mesh): 2.8 min (32 atoms) and 3.1 min (40 atoms) on 16 vCPUs.", "Together these used 1.9 vCPU-hours.", "Its runs, timed or not, include those on its reference."]}}